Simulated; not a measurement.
{"formula": "Ni2AgSi4", "space_group": "R-3m", "property": "relaxed structure and formation energy", "method": {"name": "r²SCAN", "program": "dft", "known_error": "On alloys and other crystals with few anions or none in our tests, it missed measured formation enthalpies by 0.05 eV per atom and volumes by 1.5% on average. Its competing phases and elements may have used any of our builds. Put on one zero, their energies agreed within 0.13 meV per atom in nine of ten, but about one magnetic run in fifty ended in another state."}, "notes": ["A learned potential took the relaxation's first steps, and DFT finished it. No distortion of lower symmetry was looked for, except any that an order of spins or orbitals brings, so the crystal may be unstable against one.", "The hull is built from a list of measured and predicted phases of these elements, in the same method. Most of those were relaxed by a learned potential and then loosely by DFT, which in a few left the potential's cell as it was.", "In our tests the cohesive energies of 22 transition metals missed by 0.4 eV per atom on average, and a compound carries its elements' errors in proportion.", "The states at the Fermi level are averaged over about 0.1 eV.", "A label such as Si1 counts that element's sites, in the structure's order.", "The formation energy is relative to ferromagnetic fcc Ni, fcc Ag and diamond Si.", "Our list of phases has no other structure of this formula, so none was compared."], "structure": {"cell": {"a": 3.748, "c": 24.503}, "sites": [["Ni", "6c", 0, 0, 0.1048], ["Ag", "3a", 0, 0, 0], ["Si", "6c", 0, 0, 0.1985], ["Si", "6c", 0, 0, 0.4036]], "relaxed_in": "r²SCAN", "before_relaxation": {"source": "a calculated one from the Alexandria database", "space_group": "R-3m", "cell": {"a": 3.778, "c": 24.789}, "sites": [["Ni", "6c", 0, 0, 0.105], ["Ag", "3a", 0, 0, 0], ["Si", "6c", 0, 0, 0.1987], ["Si", "6c", 0, 0, 0.4032]]}}, "values": {"formation_energy_eV_per_atom": -0.244, "energy_above_hull_meV_per_atom": 57, "cohesive_energy_eV_per_atom": 4.65, "band_gap_eV": 0.0, "states_at_fermi_level_per_eV_per_atom": 0.22, "unenhanced_sommerfeld_coefficient_mJ_per_K2_per_mol_of_atoms": 0.52, "density_g_per_cm3": 5.64, "volume_Å3_per_atom": 14.19, "magnetic_order": "none", "dimensions_of_bonding": 3, "is_polar": false, "nearest_neighbours_Å": {"Ni–Si": 2.29, "Ni–Ag": 2.57}, "neighbours": {"Ni": "7 Si (3 at 2.29, 1 at 2.30 and 3 at 2.32 Å) and 1 Ag at 2.57 Å", "Ag": "2 Ni at 2.57 Å and 6 Si at 2.77 Å", "Si1": "4 Ni (3 at 2.29 and 1 at 2.30 Å) and 6 Si (3 at 2.67 and 3 at 2.68 Å)", "Si2": "3 Ni at 2.32 Å, 3 Si at 2.68 Å and 3 Ag at 2.77 Å"}, "shortest_distances_of_other_pairs_Å": {"Ni–Ni": 3.72, "Ag–Ag": 3.75}, "lowest_mixture_of_other_formulas": [{"formula": "NiSi2", "space_group": "Fm-3m", "share_of_atoms": 0.857, "formation_energy_eV_per_atom": -0.351, "structure_is_from": "the Materials Project"}, {"formula": "Ag", "share_of_atoms": 0.143}], "energy_above_that_mixture_meV_per_atom": 57}, "notes_on_the_results": {"notes": ["No lower state came from starting with parallel spins."]}, "run_times": {"relaxation_and_ground_state": ["The learned potential PET-OMat, first guess at the structure, which DFT may not use (7 atoms): 9 s on 4 vCPUs (AMD EPYC).", "r²SCAN single point, 5 runs (7 atoms): from 6 s (432 k-points, light settings) to 11 s (968 k-points) on 4 vCPUs (AMD EPYC), summing to 42 s.", "r²SCAN relaxation (7 atoms, 400 k-points, 5 steps): 13 s on 4 vCPUs (AMD EPYC).", "r²SCAN relaxation (7 atoms, 968 k-points, 4 steps): 9 s on 16 vCPUs (AMD EPYC).", "r²SCAN single point with band energies (7 atoms, 512 k-points, bands at 267 k-points): 17 s on 4 vCPUs (AMD EPYC).", "Together these used 7.8 vCPU-minutes."]}}